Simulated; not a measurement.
{"formula": "YWO4", "space_group": "C2", "property": "magnetic ground state among collinear orders", "method": {"name": "r²SCAN+U (U = 3 eV on W)", "program": "dft", "known_error": "On oxides and halides with a U in our tests, it told rightly whether a magnet has a net moment or is an antiferromagnet in 158 of 184, missed measured ordered moments by 0.3 μB on average, and gave an order to 10 of 11 that really have none. Its competing phases and elements may have used one too. Put on one zero, their energies agreed within 0.13 meV per atom in nine of ten, but about one magnetic run in fifty ended in another state."}, "notes": ["The moments are spins alone, and a site's is that within a sphere whose radius is about 0.4 of its atom's shortest bond. That holds only a third to three quarters of a 4d or 5d ion's spin.", "A label such as W1 counts that element's sites, in the structure's order.", "The values with spin–orbit coupling rest on a further run, with no atom moved and the spins started along c. All the others leave it out.", "The gap in r²SCAN+U may be too narrow, but a U on Mo or W can also open a gap in a crystal that is really a metal.", "The magnetic orders were compared without spin–orbit coupling, which is strong on W, and can change which is lowest."], "caution": "Some of these results are doubtful; see the notes after them.", "values": {"magnetic_order": "antiferromagnetic", "kind_of_order_is_decided_in_this_method": true, "net_moment_μB_per_formula_unit": 0.0, "site_moments_μB": {"W1": [0.83, -0.83], "O2": [0.04, -0.04]}, "with_spin_orbit": {"sizes_of_spin_moments_μB": {"W": {"from": 0.0, "to": 0.82}}}, "without_it_on_the_same_k_points": {"sizes_of_spin_moments_μB": {"W": {"from": 0.0, "to": 0.83}}}, "list_of_orders": [{"order": "the ground state's order (spins opposed in all of the W1–W1 pairs at 5.08 Å, all at 5.31 Å and none at 6.48 Å)", "energy_meV_per_magnetic_atom": -8.0}, {"order": "spins opposed in all of the W1–W1 pairs at 5.08 Å, none at 5.31 Å and half at 6.48 Å", "energy_meV_per_magnetic_atom": -7.3}, {"order": "spins opposed in all of the W1–W1 pairs at 5.08 Å, all at 5.31 Å and all at 6.48 Å", "energy_meV_per_magnetic_atom": -6.7}, {"order": "spins opposed in none of the W1–W1 pairs at 5.08 Å, all at 5.31 Å and half at 6.48 Å", "energy_meV_per_magnetic_atom": -0.9}, {"order": "parallel spins", "energy_meV_per_magnetic_atom": 0}]}, "structure": {"cell": {"a": 6.908, "b": 10.954, "c": 5.079, "beta": 130.28}, "sites": [["Y", "2a", 0, 0, 0], ["Y", "2b", 0, 0.2693, 0.5], ["W", "2a", 0, 0.5343, 0], ["W", "2b", 0, 0.7272, 0.5], ["O", "4c", 0.147, 0.8394, 0.417], ["O", "4c", 0.1556, 0.4195, 0.8922], ["O", "4c", 0.235, 0.6654, 0.9513], ["O", "4c", 0.2421, 0.6066, 0.4748]], "relaxed_in": "r²SCAN+U (U = 3 eV on W)", "starting_structure": "a calculated one from the Alexandria database"}, "ground_state": {"method": "r²SCAN+U", "program": "dft", "energy_above_hull_meV_per_atom": 46}, "notes_on_the_results": {"notes": ["By their coarse meshes of k-points, the list's energies can be several meV off.", "Another structure of this formula, one built by analogy in space group P2/c, lies 42 meV per atom below the crystal.", "Spins are opposed in all of the W1–W1 pairs at 5.08 Å and in all at 5.31 Å. The spins form alternating (001) layers, 3.9 Å apart.", "This is the lowest state found from seven collinear starts. The list's distances and energies, per magnetic atom, are from rougher runs with fewer k-points, on the structure relaxed from parallel spins. With the full k-points, and relaxed only where that promised a gain, this state lies 7.9 meV per magnetic atom below parallel spins. Relaxing this order promised next to no gain, so its structure is the one to which the parallel start relaxed. The list leaves out further states, from −0.6 up. The atoms that count as magnetic here are half of the W.", "The electrons with a U may settle in several states, and this is the lowest that a search found in this cell."]}}